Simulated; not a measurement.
{"formula": "Hf2Ru3Ga", "space_group": "P4/mmm", "property": "orbital make-up of the electronic states", "method": {"name": "r²SCAN, with Löwdin's projections of the states", "program": "our DFT code", "known_error": "In our tests on 61 crystals, our DFT code and VASP agreed within 0.05 eV on a centre and 1 point on a share nine times in ten, but another choice of orbitals often changes a share by 10 to 60% of itself, and typically moves a centre by 0.1 eV, or by 0.3 for an early metal's d and 0.7 for a metal's p."}, "notes": ["Our DFT code projects the states on free atoms' orbitals, made orthogonal by Löwdin's method, and our own script averages over energy, so counts and shares are approximate.", "A shell's centre is the mean energy of the middle 80% of its filled states, over all its element's atoms, and its marks are the means around their 10% and 90% points. Its count includes its share of the bonds, so a formally empty shell has one too.", "Energies are from the Fermi level, and states are counted down to −12 eV, or −17 for Hf 5d, Ga 4s and Ga 4p. A shell may have gaps between its marks, so its centre is a mean and needn't be a level. Weight in a distant band can pull a mark far out, and the centre too.", "Densities of states are of both spins, and are converged to about 5%, except beside narrow peaks and in dips. Those at the Fermi level are averaged over about 0.1 eV, so beside a steep edge they take in its tail.", "The rest of the states lies in shells that aren't named, such as most elements' outer s, or in no orbital, as between the atoms. Most metals' empty p shells aren't projected on, so their neighbours' counts and shares take in part of that weight.", "These states are calculated without spin–orbit coupling, which would split Hf 5d."], "structure": {"cell": {"a": 3.189, "c": 9.288}, "sites": [["Hf", "2g", 0, 0, 0.1769], ["Ru", "1c", 0.5, 0.5, 0], ["Ru", "2h", 0.5, 0.5, 0.346], ["Ga", "1b", 0, 0, 0.5]], "relaxed_in": "r²SCAN", "starting_structure": "a calculated one from the Alexandria database"}, "values": {"filled_shells": {"Hf 5d": {"electrons_per_atom": 2.8, "centre_eV": -2.67, "lower_mark_eV": -4.4, "upper_mark_eV": -0.8}, "Ru 4d": {"electrons_per_atom": 7.4, "centre_eV": -2.25, "lower_mark_eV": -4.2, "upper_mark_eV": -0.7}, "Ga 4s": {"electrons_per_atom": 1.0, "centre_eV": -7.21, "lower_mark_eV": -9.0, "upper_mark_eV": -3.3}, "Ga 4p": {"electrons_per_atom": 2.1, "centre_eV": -3.55, "lower_mark_eV": -6.7, "upper_mark_eV": -1.1}}, "states_at_the_fermi_level_per_eV_per_atom": 0.34, "mean_states_per_eV_per_atom_in_ranges_from_the_fermi_level": {"−1.5 to 0 eV": 0.97, "−0.3 to 0 eV": 0.41, "0 to 0.3 eV": 0.26, "0 to 1.5 eV": 0.27}, "shares_at_the_fermi_level_percent": {"Ru 4d": 44, "Hf 5d": 27, "Ga 4p": 10, "Ga 4s": 1, "the rest": 18}, "states_at_the_fermi_level_per_eV_per_atom_of_its_element": {"Hf 5d": 0.27, "Ru 4d": 0.3, "Ga 4s": 0.022, "Ga 4p": 0.21}}, "ground_state": {"method": "r²SCAN", "program": "our DFT code", "energy_above_hull_meV_per_atom": 11, "magnetic_order": "none"}, "notes_on_the_results": {"notes": ["Within 1.5 eV of the Fermi level the density of states, per eV and atom and averaged over about 0.1 eV, is highest (1.52) at −0.85 eV. Within 1.5 eV of the Fermi level it is lowest (0.079) at +0.70 eV."]}, "run_times": {"this_property": ["Our DFT code, r²SCAN single point with density of states (6 atoms, 484 k-points, 3,087-point k-mesh for the density of states): 38 s on 4 vCPUs (AMD EPYC)."]}}